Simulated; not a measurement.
{"formula": "C3H2CuN7", "space_group": "P2_1/c", "property": "relaxed structure and formation energy", "method": {"name": "r²SCAN+rVV10", "program": "dft", "known_error": "On molecular and organic crystals with hydrogen in our tests, none with a Hubbard U, it put 14 formation energies 0.1 eV per atom below their measured enthalpies, and made volumes 5% too small, on average. Its competing phases and elements may have used any of our builds. Put on one zero, their energies agreed within 0.13 meV per atom in nine of ten, but about one magnetic run in fifty ended in another state."}, "notes": ["The hull is built from a list of measured and predicted phases of these elements, in the same method. Most of those were relaxed by a learned potential and then loosely by DFT, which in a few left the potential's cell as it was.", "In our tests the cohesive energies of 22 transition metals missed by 0.4 eV per atom on average, and a compound carries its elements' errors in proportion.", "An organic compound can lie far above the hull and still keep, since its bonds change only over high barriers.", "The groups are judged by their atoms' distances, and leave out bonds to metals.", "A label such as C1 counts that element's sites, in the structure's order.", "The formation energy is relative to fcc Cu, graphite, N₂ molecules and H₂ molecules.", "Our list of phases has no other structure of this formula, so none was compared.", "The gap in r²SCAN+rVV10 is typically 20 to 30% too narrow, by our tests."], "values": {"formation_energy_eV_per_atom": 0.138, "energy_above_hull_meV_per_atom": 245, "cohesive_energy_eV_per_atom": 4.9, "band_gap_eV": 2.31, "gap_is_direct": true, "least_direct_gap_eV": 2.31, "density_g_per_cm3": 2.59, "volume_Å3_per_atom": 9.85, "magnetic_order": "none", "covalent_groups_of_non_metals_per_formula_unit": {"C3H2N7": 1}, "dimensions_of_bonding": 2, "is_polar": false, "nearest_neighbours_Å": {"N–H": 1.05, "C–H": 1.08, "N–N": 1.32, "C–N": 1.33, "Cu–N": 1.97}, "neighbours": {"Cu": "4 N at 1.97 to 2.02 Å [CuN₄ tetrahedron, angles 100 to 117°]", "C1 and C2": "2 N at 1.33 to 1.36 Å and 1 C at 1.45 Å", "C3": "1 H at 1.08 Å and 2 N at 1.33 Å (N–C–N 110°)", "N1 and N2": "2 N at 1.32 to 1.34 Å (109 to 110° apart) and 1 Cu at 1.99 to 2.01 Å", "N3 and N5": "1 N at 1.34 to 1.36 Å, 1 C at 1.33 to 1.34 Å (N–N–C 103 to 105°) and 1 Cu at 1.97 to 2.02 Å", "N4": "1 N at 1.33 Å and 1 C at 1.33 Å (N–N–C 105°)", "N6": "1 H at 1.05 Å, 1 C at 1.33 Å and 1 N at 1.36 Å (C–N–N 110°)", "N7": "2 C at 1.33 and 1.36 Å (104° apart)", "H1": "1 C at 1.08 Å", "H2": "1 N at 1.05 Å, facing 1 N at 1.74 Å (N–H···N 178°)"}, "shortest_distances_of_other_pairs_Å": {"Cu–Cu": 3.63}, "lowest_mixture_of_other_formulas": [{"formula": "N2", "space_group": "P4_2/mnm", "share_of_atoms": 0.385, "formation_energy_eV_per_atom": -0.047, "structure_is_from": "the Materials Project"}, {"formula": "C3H6N6", "space_group": "P2_1/c", "share_of_atoms": 0.385, "formation_energy_eV_per_atom": -0.23}, {"formula": "C", "share_of_atoms": 0.154}, {"formula": "Cu", "share_of_atoms": 0.077}], "energy_above_that_mixture_meV_per_atom": 245}, "measured": ["Measured at an unlisted temperature: a = 8.630 Å, b = 9.867 Å, c = 6.736 Å and β = 108.30° (Liu et al., Green Chem., 2015; COD 7218935). The relaxed volume is 6.0% smaller. In the measured cell, the relaxed fractional coordinates put every atom but H within 0.07 Å of its measured place, and every H within 0.24 Å. A measured place of H is often rough, above all where it was found with X-rays, which hardly see H and put it too near the atom that it is bonded to.", "Measured: volume 10.47 Å³/atom (296 K, diffraction)."], "structure": {"cell": {"a": 8.326, "b": 9.816, "c": 6.521, "beta": 106.11}, "sites": [["Cu", "4e", 0.0905, 0.1679, 0.0682], ["C", "4e", 0.2016, 0.5002, 0.9769], ["C", "4e", 0.3241, 0.094, 0.6015], ["C", "4e", 0.4454, 0.6639, 0.6997], ["N", "4e", 0.0248, 0.5995, 0.723], ["N", "4e", 0.0581, 0.6789, 0.8938], ["N", "4e", 0.1144, 0.0154, 0.2717], ["N", "4e", 0.1701, 0.6196, 0.0547], ["N", "4e", 0.3066, 0.2289, 0.6039], ["N", "4e", 0.4567, 0.2287, 0.2294], ["N", "4e", 0.4745, 0.05, 0.7239], ["H", "4e", 0.3196, 0.6717, 0.5968], ["H", "4e", 0.4817, 0.1239, 0.2507]], "relaxed_in": "r²SCAN+rVV10", "before_relaxation": {"source": "a measured one from the Crystallography Open Database", "space_group": "P2_1/c", "cell": {"a": 8.63, "b": 9.867, "c": 6.736, "beta": 108.3}, "sites": [["Cu", "4e", 0.091, 0.1658, 0.0678], ["C", "4e", 0.1998, 0.5029, 0.977], ["C", "4e", 0.3272, 0.096, 0.603], ["C", "4e", 0.4509, 0.6649, 0.708], ["N", "4e", 0.0273, 0.6, 0.7255], ["N", "4e", 0.0568, 0.6762, 0.8948], ["N", "4e", 0.1182, 0.0136, 0.2733], ["N", "4e", 0.1672, 0.618, 0.058], ["N", "4e", 0.3085, 0.2274, 0.602], ["N", "4e", 0.4547, 0.2301, 0.2274], ["N", "4e", 0.4759, 0.0505, 0.72], ["H", "4e", 0.3438, 0.6706, 0.6195], ["H", "4e", 0.4817, 0.1471, 0.2594]]}}, "notes_on_the_results": {"notes": ["DFT reaches this structure both by itself and after a learned potential has taken the relaxation's first steps. No distortion of lower symmetry was looked for, except any that an order of spins or orbitals brings, so the crystal may be unstable against one.", "Its volume ends 6% smaller than in the measured structure from which it began. The calculation leaves out thermal and zero-point expansion.", "The strongest bonds, judged by their lengths, form layers, and the shortest contact between those is N–H at 1.74 Å. Between atoms other than H it is N–N at 2.79 Å.", "The relaxed crystal is itself among the listed phases, and the Materials Project or the COD lists a sample in its space group.", "No moments survive from a start with parallel spins.", "The band gap is direct, at the zone-boundary point k = (0.5, 0, 0). The valence bands are as high at a point near k = (0.2, 0.38, 0.03), to within 0.01 eV. Here k is in the reciprocal axes of the conventional cell."]}, "run_times": {"relaxation_and_ground_state": ["The learned potential PET-MAD, first guess at the structure, which DFT may not use (52 atoms): 56 s on 4 vCPUs (AMD EPYC).", "r²SCAN+rVV10 single point, 2 runs (52 atoms, 20 k-points, spin-polarised): 15 to 16 s each on 16 vCPUs (AMD EPYC).", "r²SCAN+rVV10 relaxation, 4 runs (52 atoms): from 16 s (12 k-points, 7 steps) to 26 s (20 k-points, 11 steps) on 16 vCPUs (AMD EPYC), summing to 79 s.", "r²SCAN+rVV10 single point with band energies, 3 runs (52 atoms, 20 k-points): from 14 s (bands at 20 k-points) to 25 s (bands at 70 k-points) on 16 vCPUs (AMD EPYC), summing to 58 s.", "Together these used 49 vCPU-minutes."]}}